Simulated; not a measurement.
{"formula": "KYP2Se6", "space_group": "P2_12_12_1", "property": "refractive index and optical absorption", "method": {"name": "r²SCAN+rVV10 by independent particles, moved to HSE06's gap, without excitons, local fields, phonons or spin–orbit coupling", "program": "dft", "known_error": "In our tests on 54 crystals with direct gaps over 1.2 eV, it missed the refractive index measured below the gap by 3% on average, while Abbe numbers were about a quarter too high, and absorption near the edge was often only half the measured."}, "notes": ["The onsets share the error of HSE06's gap. In our tests on 150 semiconductors to which it gave 1 to 4 eV, HSE06 missed the measured gap by 0.3 eV on average, and was up to about 1 eV too narrow in ionic ones.", "The remaining notes are on the crystal's structure and ground state.", "The gap in r²SCAN+rVV10 is typically 20 to 30% too narrow, by our tests."], "structure": {"cell": {"a": 6.743, "b": 7.414, "c": 21.551}, "sites": [["K", "4a", 0.1205, 0.02, 0.4959], ["Y", "4a", 0.2162, 0.1784, 0.2511], ["P", "4a", 0.176, 0.4467, 0.3906], ["P", "4a", 0.1913, 0.3284, 0.8354], ["Se", "4a", 0.0671, 0.8735, 0.3324], ["Se", "4a", 0.0782, 0.8647, 0.169], ["Se", "4a", 0.089, 0.7381, 0.6268], ["Se", "4a", 0.1087, 0.7674, 0.8819], ["Se", "4a", 0.1165, 0.5416, 0.4828], ["Se", "4a", 0.1297, 0.4509, 0.7433]], "relaxed_in": "r²SCAN+rVV10", "starting_structure": "a measured one from the Crystallography Open Database"}, "values": {"refractive_index_at_long_wavelengths": 2.52, "electronic_permittivity": 6.37, "refractive_index_at_589_nm": 2.72, "refractive_index_at_589_nm_by_polarisation": {"along a": 2.74, "along b": 2.68, "along c": 2.75}, "birefringence_at_long_wavelengths": 0.073, "birefringence_at_589_nm": 0.073, "abbe_number": 9.1, "onset_of_direct_absorption_at_1_per_μm_eV": 3.06, "onset_above_band_gap_eV": 0.25, "onset_of_direct_absorption_at_10_per_μm_eV": 3.22, "direct_absorption_at_589_nm_per_μm": 0, "efficiency_of_an_ideal_solar_cell_0.5_μm_thick_by_direct_absorption_percent": 3.9}, "ground_state": {"method": "r²SCAN+rVV10", "program": "dft", "energy_above_hull_meV_per_atom": 0, "magnetic_order": "none"}, "notes_on_the_results": {"notes": ["Every transition is moved up by 0.56 eV, which makes the least direct gap 2.85 eV, as in HSE06. The band gap in HSE06 is 2.81 eV, and without phonons nothing is absorbed between the two.", "The transition across r²SCAN+rVV10's least direct gap, at Γ, is forbidden or nearly so: its Kane energy 2|p|²/m is under 0.01 eV. The first transition at that point whose mean Kane energy is 1 eV or more lies 0.75 eV higher.", "The polarisations' onsets lie close together: their spread, from where one reaches 1 per μm to where all do, is 0.02 eV.", "Up to 10 eV, the mean ε₂, smoothed by 0.1 eV, has a peak of 8.7 at 4.8 eV.", "Sunlight (AM1.5G) offers 3.1 mA/cm² above the band gap of 2.81 eV, of which a film 500 nm thick on a mirror, with no reflection at its front, absorbs 1.7. With only the radiative loss of a perfect absorber with that gap, a film's efficiency would be 3.9%."]}, "run_times": {"this_property": ["HSE06 single point with band energies (40 atoms, 9 k-points, bands at 8 k-points): 2.2 min on 32 vCPUs (Intel Xeon).", "r²SCAN+rVV10 single point with independent-particle optics (40 atoms, 18 k-points, 464 bands, k·p interpolation between the k-points): 3.0 min on 16 vCPUs (Intel Xeon).", "r²SCAN+rVV10 single point with independent-particle optics (40 atoms, 18 k-points, 1 k-point for the optics, 91 empty bands): 1.9 min on 16 vCPUs (Intel Xeon).", "Together these used 2.5 vCPU-hours."]}}